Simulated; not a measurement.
{"formula": "TlSbO3", "space_group": "R-3", "property": "refractive index and optical absorption", "method": {"name": "r²SCAN+rVV10 by independent particles, moved to HSE06's gap, without excitons, local fields, phonons or spin–orbit coupling", "program": "dft", "known_error": "In our tests on 54 crystals with direct gaps over 1.2 eV, it missed the refractive index measured below the gap by 3% on average, while Abbe numbers were about a quarter too high, and absorption near the edge was often only half the measured."}, "notes": ["Local fields would lower the index and the absorption most for light polarised perpendicular to its layers. In our tests on four layered semiconductors, that index less the one within the layers was 0.2 to 0.6 too high, so a large birefringence may be half the real one, and a small one many times too small or of the wrong sign. If p, d or f levels of Tl and Sb form a band edge, spin–orbit coupling mixes them, which can shrink the spread between polarisations.", "The onsets share the error of HSE06's gap. In our tests on 31 oxides and halides of Zn, Cd, Ga, In, Ge, Sn or Sb, HSE06's gap was nearly always narrower than the measured one, by 0.55 eV on average.", "The remaining notes are on the crystal's structure and ground state.", "The gap in r²SCAN+rVV10 is typically 20 to 30% too narrow, by our tests."], "caution": "Some of these results are doubtful; see the notes after them.", "values": {"refractive_index_at_long_wavelengths": 2.07, "electronic_permittivity": 4.28, "refractive_index_at_589_nm": 2.15, "refractive_index_at_589_nm_by_polarisation": {"across c": 2.17, "along c": 2.12}, "birefringence_at_long_wavelengths": 0.039, "birefringence_at_589_nm": 0.045, "abbe_number": 16, "onset_of_direct_absorption_at_1_per_μm_eV": 3.53, "onset_above_band_gap_eV": 0.27, "onset_of_direct_absorption_at_10_per_μm_eV": 3.79, "direct_absorption_at_589_nm_per_μm": 0, "efficiency_of_an_ideal_solar_cell_0.5_μm_thick_by_direct_absorption_percent": 1.0}, "structure": {"cell": {"a": 5.322, "c": 21.064}, "sites": [["Tl", "6c", 0, 0, 0.1248], ["Sb", "6c", 0, 0, 0.3335], ["O", "18f", -0.0001, 0.381, 0.0526]], "relaxed_in": "r²SCAN+rVV10", "starting_structure": "a calculated one from the Materials Project"}, "ground_state": {"method": "r²SCAN+rVV10", "program": "dft", "energy_above_hull_meV_per_atom": 0, "magnetic_order": "none"}, "notes_on_the_results": {"notes": ["Every transition is moved up by 0.55 eV, which makes the least direct gap 3.51 eV, as in HSE06. The band gap in HSE06 is 3.26 eV, and without phonons nothing is absorbed between the two.", "The transition across r²SCAN+rVV10's least direct gap, at Γ, is allowed: its Kane energy 2|p|²/m is 1.35 eV, as a mean over polarisations (0.00 across c and 4.0 along c).", "Some polarisation reaches 1 per μm at 3.51 eV, and at 3.70 eV all of them do, a spread of 0.19 eV. By axis, it is first reached at 3.70 eV across c and 3.51 eV along c.", "Up to 11 eV, the mean ε₂, smoothed, has 5 peaks, of which the lowest in energy and the most prominent are 2.2 at 3.9 eV, 5.6 at 5.2 eV, 4.9 at 6.6 eV and 3.9 at 10.6 eV.", "Spin–orbit coupling, which is left out, narrows the least direct gap by 0.11 eV, and may move the onsets by as much."]}, "run_times": {"this_property": ["HSE06 single point with band energies (10 atoms, 81 k-points, bands at 3 k-points): 19 s on 16 vCPUs (AMD EPYC).", "r²SCAN+rVV10 single point with independent-particle optics, 2 runs (10 atoms, 108 k-points): 16 s (1 k-point for the optics, 18 empty bands) and 6.5 min (36 empty bands) on 4 vCPUs (AMD EPYC).", "Together these used 32 vCPU-minutes."]}}